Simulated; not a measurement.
{"series": "Guests put into the same voids of amorphous W₃₉Si₂₃N₃₈, in which only the guest changes", "guest": "Pt", "host": "amorphous W₃₉Si₂₃N₃₈", "what": "One extra Pt atom, put in turn into each cell's roomiest void and the roomiest that lies 4.5 Å or more from that, and the lowest way that was found out of the place in which it comes to rest. That can be the site of a host atom, which it has pushed away. These are single hops, often uphill or with neighbours moving too, and not a path across the film.", "method": "Plane-wave PAW DFT in our DFT code, in neutral cells at the host's own lattice, with a Gaussian smearing of 0.1 eV and no vibrational terms. r²SCAN relaxed the atoms to about 0.025 eV/Å, and ran climbing-image elastic bands to 0.06, at the one k-point (¼, ¼, ¼) and without the program's default test that a top has only one unstable direction. Its energies are single points with a search for lower electronic states, on a shifted 2×2×2 mesh, with a smooth cutoff centred on 570 eV, and are extrapolated to no smearing. PBEsol and RPBE have the same structures, scaled to the host's volume in that functional, with no relaxation or search of their own, so a very low barrier can come out negative. They start from r²SCAN's state, or for a foreign guest from V to Ni afresh, with a moment on it.", "search": "The learned potential PET-MAD-S 1.6 let the guest fall, up to six times, to any lower state that it found within 2 Å or behind a barrier under 0.3 eV. It then pulled it in up to 16 directions until it rested in a well 2 Å or more away, and relaxed up to six of those paths. r²SCAN ran up to four of the lowest. From r²SCAN's start, another learned potential then made bands to up to 32 points around the guest, and r²SCAN ran up to three of the lowest. Where r²SCAN met a lower start, both searches proposed again from there, for up to six rounds in all. r²SCAN's lowest band from the last start that moves the guest 1.8 Å or more is given, with any that ends in a well preferred. In 3 of the voids a like guest's result pointed to a much lower path or site, so its path, or its whole structure with this guest in its place, was tried too, with more rounds from any lower start. ", "definitions": "The solution energy is the cell's with the guest, less the host's and that of an atom of the guest's element. Where the host relaxed to a lower state once the guest was taken out, that state is the reference (host_settled_by_eV). The barrier is the path's top over its start, and the top over the element is the sum of those two. Any settling of the glass along the path counts in its top and end. Where the guest's resting place includes the chief moves of a still lower state, which the same cell reached once a guest was taken out in another run, that one is the reference (host_settled_in_another_run_by_eV). An element's reference is its crystal, relaxed in each functional: face-centred cubic Pt. A rate is (kT/h) exp(−barrier/kT), with that prefactor assumed, for a guest that is already at the start. It ignores the hop back, and so is no rate of diffusion. Neighbours lie within 0.45 Å of the sum of the two covalent radii. Charges and volumes are Bader's, and are null where the program warned of unstable basins at or beside the guest, and for Be, whose charges proved erratic. Moments are Hirshfeld's, and in a host that is otherwise no magnet a small one on the cell alone may be an artefact. atoms_near lists those within 3.6 Å of the guest, by their x, y and z from it in Å. band is at the one k-point, and gives each image's distance of the guest from its start in Å, and its energy in eV. Of the other bands, an unfinished one was usually stopped as too high, so its top is no saddle, and one to no well ends under 0.05 eV below its top. band's_warnings are the program's own codes. estimated_change_at_a_relaxed_volume_eV comes from the pressures and the bulk modulus, and isn't included in any value.", "lab_check": "This missed its check. It rests on three loose measurements of Cu's activation energy, with a mark of 25% on average. The last probably includes the energy of solution, and our mean top over the element is 58% under it. We found no value that we could use for amorphous Ta–N, Ta–Si–N, Ti–Si–N, W–N or a carbide. In 32 scored cases in metallic glasses the same barrier was on average 53% off, and too low in all. So these single hops' barriers and rates shouldn't be taken for those of long-range diffusion. No solution energy was checked.", "known_errors": "Sites differ, so in nitrides and carbides a case's mean solution energy has a standard error of about 0.24 eV (34% of its typical size), and its mean barrier one of 0.23 eV (18%). In other hosts those are 0.16 eV (26%) and 0.18 eV (16%). A missed path leaves a barrier too high, and a missed site leaves a solution energy too high and usually its barrier too low. A settling of the glass that no run exposed counts as binding, and leaves a solution energy too low. The later rounds of the search lowered the first round's top by over 0.1 eV in 161 of 791 voids. In 5% of hops the motion across the top is chiefly the host's, so the barrier of the guest's own step may differ. In 15 cases, a search twice as hard from another seed moved 90 solution energies by a mean of 0.24 eV (31% of their mean size): 22 down and 14 up by over 0.1 eV, and at worst by 2.0. It moved 88 barriers by a mean of 0.29 eV (22% of their mean size): 22 down and 24 up by over 0.1 eV, and at worst by 2.5. It moved those 15 cases' mean barriers by a mean of 0.16 eV (12% of their mean size). Going from the one k-point to the mesh moved 1309 barriers of voids and vacancies by a mean of 0.05 eV (5% of their mean size), and a 3×3×3 mesh then moved 16 voids' barriers by a mean of 0.02 eV (1% of their mean size). VASP's r²SCAN, on the same structures, differed from 23 barriers by a mean of 0.005 eV (0.5% of their mean size). The test of a top's order left 13 voids' barriers unchanged, 12 of them in metallic glasses. Three more, in trial cells of nitrides, gave no comparison, as the repeat found a lower start. No larger cell was tried.", "the_host": {"cells": "3 periodic cells with no surface, chosen from four or five for a low energy and no strong Bragg peak, though so small a cell can be partly ordered or demixed. Learned potentials quenched them from the melt (NEP89, under 1 GPa, at about 7 and 30 K/ps), with springs to keep hot anions from pairing. The learned PET-MAD-S 1.6 annealed each briefly and kept whichever of 330 or more local disturbances, swaps of unlike atoms among them, lowered it, and r²SCAN relaxed it to about zero stress. Such a glass can still settle further, and a deposited film can be more porous, less pure or crystalline.", "atoms_in_a_cell": {"N": 43, "Si": 26, "W": 43}, "in_r²SCAN_without_spin": {"density_g_cm3": 10.99, "one_cell's_rough_bulk_modulus_GPa": 190, "states_at_the_Fermi_level_per_eV_and_atom": 0.27, "mean_Bader_charges_e": {"N": -1.89, "Si": 1.61, "W": 0.91}}}, "over_the_voids": {"solution_energy_eV": {"count": 6, "mean": {"r²SCAN": -0.26, "PBEsol": -0.38, "RPBE": -0.15}, "r²SCAN's_range": [-2.06, 0.91], "r²SCAN's_standard_error": 0.4, "methods'_agreement_beyond_0.05_eV": {"on_each_member's_sign": {"agree": 4, "disagree": 2}, "on_each_pair's_order": {"agree": 12, "disagree": 2, "too_close_to_tell": 1}}}, "barrier_eV": {"count": 6, "mean": {"r²SCAN": 2.18, "PBEsol": 2.12, "RPBE": 1.92}, "r²SCAN's_range": [1.14, 4.48], "r²SCAN's_standard_error": 0.5, "methods'_agreement_beyond_0.05_eV": {"on_each_member's_sign": {"agree": 6, "disagree": 0}, "on_each_pair's_order": {"agree": 13, "disagree": 1, "too_close_to_tell": 1}}}, "top_over_the_element_eV": {"count": 6, "mean": {"r²SCAN": 1.92, "PBEsol": 1.74, "RPBE": 1.77}, "r²SCAN's_range": [1.18, 2.92], "r²SCAN's_standard_error": 0.3, "methods'_agreement_beyond_0.05_eV": {"on_each_member's_sign": {"agree": 6, "disagree": 0}, "on_each_pair's_order": {"agree": 13, "disagree": 1, "too_close_to_tell": 1}}}}, "voids": [{"cell": 1, "solution_energy_eV": {"PBEsol": -0.11, "RPBE": -0.23}, "barrier_eV": {"r²SCAN": 2.36, "PBEsol": 2.28, "RPBE": 2.03}, "top_over_the_element_eV": {"PBEsol": 2.17, "RPBE": 1.79}, "end_over_start_eV": {"r²SCAN": 1.11, "PBEsol": 0.88, "RPBE": 0.97}, "log10_of_the_hop's_rate_per_s": {"100 °C": {"r²SCAN": -18.9, "PBEsol": -17.9, "RPBE": -14.5, "spread": 4.4}, "400 °C": {"r²SCAN": -4.5, "PBEsol": -3.9, "RPBE": -2.0, "spread": 2.5}}, "in_r²SCAN": {"start's_distance_from_the_void_Å": 1.0, "at_the_start": {"neighbours": {"N": {"count": 1, "shortest_Å": 2.36, "mean_Å": 2.36}, "Si": {"count": 2, "shortest_Å": 2.27, "mean_Å": 2.28}, "W": {"count": 4, "shortest_Å": 2.64, "mean_Å": 2.97}}, "charge_e": -1.27, "volume_Å³": 23.3, "moment_μB": 0.0, "atoms_near": "Si -2.18 0.51 0.36; Si -0.35 -1.16 -1.95; N -0.17 -2.14 0.99; W -0.52 2.04 -1.59; W 1.68 -2.32 -0.02; N 1.11 0.09 2.71; N -0.81 0.19 -2.90; W -1.83 -1.61 1.85; N 1.52 1.93 -1.87; N 1.12 -2.06 -2.18; N 2.16 2.23 1.09; W -1.48 2.72 1.18; N -3.16 0.67 -1.06; Si 2.75 2.04 -0.59; N 3.51 0.45 -0.46"}, "host_atoms_displaced_over_1_Å_at_the_start": {"N": 1, "W": 2}, "rise_in_the_cell's_pressure_on_insertion_GPa": 2.93, "estimated_change_at_a_relaxed_volume_eV": {"solution_energy": -0.26, "barrier": -0.37}, "at_the_top": {"neighbours": {"N": {"count": 1, "shortest_Å": 2.46, "mean_Å": 2.46}, "Si": {"count": 1, "shortest_Å": 2.21, "mean_Å": 2.21}, "W": {"count": 5, "shortest_Å": 2.44, "mean_Å": 2.7}}, "charge_e": -1.25, "volume_Å³": 22.1, "moment_μB": 0.0, "atoms_near": "Si -0.40 0.44 -2.13; W -0.63 -2.35 0.19; N 2.15 0.17 1.17; W 0.57 1.23 2.10; W -2.28 0.86 1.02; N 1.03 -2.36 -0.84; W -0.47 2.72 -0.48; N -2.79 -1.03 0.74; W 1.99 -2.01 1.30; N -2.05 0.62 -2.67; W -0.37 -1.51 3.07"}, "moving_most_across_the_top": "the guest", "at_the_end": {"neighbours": {"N": {"count": 1, "shortest_Å": 2.13, "mean_Å": 2.13}, "Si": {"count": 2, "shortest_Å": 2.35, "mean_Å": 2.52}, "W": {"count": 7, "shortest_Å": 2.55, "mean_Å": 2.9}}, "charge_e": -1.07, "volume_Å³": 20.6, "moment_μB": 0.0}, "jump_Å": 3.1, "neighbours_left_behind": 4, "other_atoms_that_moved_over_1_Å": ["W 1.6"], "band": [[0.0, 0.0], [0.4, 0.25], [0.8, 0.89], [1.0, 1.28], [1.1, 1.47], [1.3, 2.23], [1.6, 2.26], [1.9, 2.38], [2.4, 2.34], [2.8, 1.91], [3.1, 1.29]], "other_bands'_tops_eV": ["2.39", "2.77 (unfinished)", "2.86 (unfinished)", "2.87 (unfinished)", "3.18 (unfinished)"], "moved_with_spin": false, "rise_in_the_cell's_pressure_from_start_to_top_GPa": 1.85}}, {"cell": 1, "took_the_site_of_a_host_atom": "Si", "solution_energy_eV": {"r²SCAN": -2.06, "PBEsol": -1.7, "RPBE": -1.67}, "barrier_eV": {"r²SCAN": 4.48, "PBEsol": 4.42, "RPBE": 4.05}, "top_over_the_element_eV": {"PBEsol": 2.72, "RPBE": 2.38}, "end_over_start_eV": {"PBEsol": 3.03, "RPBE": 3.02}, "log10_of_the_hop's_rate_per_s": {"100 °C": {"r²SCAN": -47.6, "PBEsol": -46.8, "RPBE": -41.8, "spread": 5.8}, "400 °C": {"r²SCAN": -20.4, "PBEsol": -19.9, "RPBE": -17.2, "spread": 3.2}}, "host_settled_in_another_run_by_eV": {"r²SCAN": 0.94}, "in_r²SCAN": {"start's_distance_from_the_void_Å": 3.2, "at_the_start": {"neighbours": {"Si": {"count": 1, "shortest_Å": 2.32, "mean_Å": 2.32}, "W": {"count": 8, "shortest_Å": 2.7, "mean_Å": 2.86}}, "charge_e": -1.33, "volume_Å³": 21.0, "moment_μB": 0.0, "atoms_near": "Si -1.08 0.51 1.98; W -0.14 -1.92 -1.89; W 0.64 2.21 -1.46; W -1.49 0.42 -2.25; W -1.64 2.34 -0.34; W 1.94 -2.18 -0.10; W 2.06 0.10 -2.12; W -2.65 -1.34 -0.14; Si -0.38 -2.91 0.67; W 0.44 2.66 1.37; N -2.85 0.79 -0.73; N 2.00 -1.26 2.01; N -2.38 -0.59 2.02; N 2.38 1.73 1.51; Si 2.83 1.91 -0.24; N 0.12 1.34 3.27; N -1.88 2.15 2.12"}, "host_atoms_displaced_over_1_Å_at_the_start": {"N": 2, "Si": 2, "W": 2}, "rise_in_the_cell's_pressure_on_insertion_GPa": 1.67, "estimated_change_at_a_relaxed_volume_eV": {"solution_energy": -0.13, "barrier": -0.35}, "at_the_top": {"neighbours": {"Si": {"count": 3, "shortest_Å": 2.29, "mean_Å": 2.47}, "W": {"count": 4, "shortest_Å": 2.47, "mean_Å": 2.79}}, "charge_e": -1.44, "volume_Å³": 22.7, "moment_μB": 0.0, "atoms_near": "Si 0.21 2.22 0.53; Si 1.35 -1.63 -0.98; W -0.76 0.08 -2.35; W -0.76 -2.38 0.36; Si 0.19 0.15 2.79; N -0.30 1.75 2.19; N -0.70 -1.33 2.46; N 1.95 2.12 0.32; W -1.91 2.06 -0.90; W 2.53 1.25 -1.51; N 1.87 -0.04 2.72"}, "moving_most_across_the_top": "the guest", "at_the_end": {"neighbours": {"N": {"count": 2, "shortest_Å": 2.43, "mean_Å": 2.46}, "Si": {"count": 4, "shortest_Å": 2.31, "mean_Å": 2.57}, "W": {"count": 4, "shortest_Å": 2.66, "mean_Å": 2.85}}, "charge_e": -1.14, "volume_Å³": 19.8, "moment_μB": 0.0}, "jump_Å": 3.84, "neighbours_left_behind": 7, "other_atoms_that_moved_over_1_Å": [], "band": [[0.0, 0.0], [0.2, 0.28], [0.8, 1.82], [1.4, 3.43], [2.1, 4.08], [2.7, 4.46], [3.1, 4.22], [3.5, 3.72], [3.8, 3.3], [3.8, 3.18]], "other_bands'_tops_eV": ["4.54", "4.87 (unfinished)", "5.64 (unfinished)", "5.86 (unfinished)", "6.23 (unfinished)", "6.24 (unfinished)"], "moved_with_spin": false, "rise_in_the_cell's_pressure_from_start_to_top_GPa": 2.14}}, {"cell": 2, "solution_energy_eV": {"r²SCAN": 0.04, "PBEsol": -0.21, "RPBE": 0.14}, "barrier_eV": {"r²SCAN": 1.14, "PBEsol": 1.23, "RPBE": 1.06}, "top_over_the_element_eV": {"r²SCAN": 1.18, "PBEsol": 1.02, "RPBE": 1.2}, "end_over_start_eV": {"r²SCAN": 0.88, "PBEsol": 0.91, "RPBE": 0.81}, "log10_of_the_hop's_rate_per_s": {"100 °C": {"r²SCAN": -2.4, "PBEsol": -3.7, "RPBE": -1.4, "spread": 2.3}, "400 °C": {"r²SCAN": 4.6, "PBEsol": 3.9, "RPBE": 5.2, "spread": 1.3}}, "in_r²SCAN": {"start's_distance_from_the_void_Å": 1.7, "at_the_start": {"neighbours": {"N": {"count": 1, "shortest_Å": 2.2, "mean_Å": 2.2}, "Si": {"count": 3, "shortest_Å": 2.26, "mean_Å": 2.49}, "W": {"count": 4, "shortest_Å": 2.81, "mean_Å": 3.02}}, "charge_e": -0.75, "volume_Å³": 21.5, "moment_μB": 0.0, "atoms_near": "N -0.95 1.29 -1.50; Si -1.19 -1.73 0.84; N 1.53 0.01 -2.01; Si 1.93 0.47 1.67; Si -0.12 0.22 -2.60; N 0.50 1.46 2.26; W 1.19 -1.98 1.60; W 2.61 -0.99 -0.58; W -0.63 -2.62 -1.36; Si -0.25 0.09 3.10; N -1.11 -1.19 -2.74; W 0.20 3.04 -1.48; W 2.54 1.65 -1.74; N -0.70 3.48 0.17"}, "host_atoms_displaced_over_1_Å_at_the_start": {}, "rise_in_the_cell's_pressure_on_insertion_GPa": 0.58, "estimated_change_at_a_relaxed_volume_eV": {"solution_energy": -0.01, "barrier": -0.02}, "at_the_top": {"neighbours": {"N": {"count": 2, "shortest_Å": 2.19, "mean_Å": 2.36}, "Si": {"count": 2, "shortest_Å": 2.18, "mean_Å": 2.46}, "W": {"count": 1, "shortest_Å": 2.79, "mean_Å": 2.79}}, "charge_e": -0.7, "volume_Å³": 23.5, "moment_μB": 0.0, "atoms_near": "Si 0.16 -1.90 1.05; N 0.21 1.60 -1.48; N -2.38 0.43 0.71; Si 1.08 0.48 -2.47; W 0.50 -2.40 -1.34; N 0.11 -0.93 -2.72; Si -2.34 -0.93 1.91; N 2.67 0.26 -1.80; Si -1.31 2.31 -1.87; N 1.68 1.67 2.28; Si 0.98 0.29 3.15; W 2.49 -1.68 1.68; Si -2.60 2.13 1.04; Si -3.53 -0.57 -0.26"}, "moving_most_across_the_top": "the guest", "at_the_end": {"neighbours": {"N": {"count": 2, "shortest_Å": 2.17, "mean_Å": 2.18}, "Si": {"count": 3, "shortest_Å": 2.2, "mean_Å": 2.64}, "W": {"count": 2, "shortest_Å": 2.83, "mean_Å": 2.98}}, "charge_e": -0.64, "volume_Å³": 22.9, "moment_μB": 0.0}, "jump_Å": 1.85, "neighbours_left_behind": 4, "other_atoms_that_moved_over_1_Å": [], "band": [[0.0, 0.0], [0.1, 0.06], [0.4, 0.39], [0.8, 0.9], [1.2, 1.16], [1.6, 1.02], [1.9, 0.9]], "other_bands'_tops_eV": ["1.16", "2.07 (unfinished)", "2.66 (unfinished)"], "moved_with_spin": false, "rise_in_the_cell's_pressure_from_start_to_top_GPa": 0.49}}, {"cell": 2, "solution_energy_eV": {"r²SCAN": -0.44, "PBEsol": -0.75, "RPBE": -0.35}, "barrier_eV": {"r²SCAN": 1.92, "PBEsol": 1.9, "RPBE": 1.61}, "top_over_the_element_eV": {"r²SCAN": 1.48, "PBEsol": 1.14, "RPBE": 1.26}, "end_over_start_eV": {"r²SCAN": 1.12, "PBEsol": 1.17, "RPBE": 0.89}, "log10_of_the_hop's_rate_per_s": {"100 °C": {"r²SCAN": -13.0, "PBEsol": -12.7, "RPBE": -8.9, "spread": 4.1}, "400 °C": {"r²SCAN": -1.2, "PBEsol": -1.1, "RPBE": 1.1, "spread": 2.3}}, "in_r²SCAN": {"start's_distance_from_the_void_Å": 0.4, "at_the_start": {"neighbours": {"N": {"count": 1, "shortest_Å": 2.2, "mean_Å": 2.2}, "Si": {"count": 1, "shortest_Å": 2.68, "mean_Å": 2.68}, "W": {"count": 7, "shortest_Å": 2.6, "mean_Å": 2.84}}, "charge_e": -0.71, "volume_Å³": 19.4, "moment_μB": 0.0, "cell's_moment_μB": 0.5, "atoms_near": "N -1.49 0.84 1.38; W 0.80 -1.66 -1.83; Si -1.66 0.93 -1.88; N 0.72 -1.73 1.96; W -0.28 -0.20 2.72; N 0.90 2.60 -0.12; W 0.75 1.79 -2.00; W -0.32 2.43 1.43; W 2.07 -1.96 0.44; N -2.19 -0.79 -1.72; W 2.58 1.45 0.17; W -0.84 -2.72 1.06; N 1.50 0.01 -2.93; Si -3.07 1.17 0.71; N -2.78 1.85 -0.85; N 3.22 -0.22 1.24"}, "host_atoms_displaced_over_1_Å_at_the_start": {}, "rise_in_the_cell's_pressure_on_insertion_GPa": 0.66, "estimated_change_at_a_relaxed_volume_eV": {"solution_energy": -0.01, "barrier": -0.07}, "at_the_top": {"neighbours": {"N": {"count": 1, "shortest_Å": 2.01, "mean_Å": 2.01}, "Si": {"count": 1, "shortest_Å": 2.88, "mean_Å": 2.88}, "W": {"count": 7, "shortest_Å": 2.51, "mean_Å": 2.92}}, "charge_e": -0.57, "volume_Å³": 19.9, "moment_μB": 0.0, "atoms_near": "N -1.37 1.01 -1.07; W 2.06 -0.45 -1.37; W 0.36 -1.60 1.98; W -0.41 -2.12 -1.52; W -2.82 -0.17 -0.42; Si -0.57 2.56 -1.19; Si -1.84 -2.21 0.74; W -0.98 0.14 -2.90; N -0.38 2.13 2.27; N 1.87 -0.35 2.63; W 1.86 -2.83 -0.05; N -2.92 1.12 1.30; W -2.28 -0.42 2.51; W 3.20 -0.73 1.11; Si -1.91 2.52 1.55"}, "moving_most_across_the_top": "the guest", "at_the_end": {"neighbours": {"N": {"count": 1, "shortest_Å": 1.99, "mean_Å": 1.99}, "Si": {"count": 1, "shortest_Å": 2.56, "mean_Å": 2.56}, "W": {"count": 6, "shortest_Å": 2.54, "mean_Å": 2.73}}, "charge_e": -0.74, "volume_Å³": 19.8, "moment_μB": 0.0}, "jump_Å": 2.55, "neighbours_left_behind": 7, "other_atoms_that_moved_over_1_Å": ["W 1.3"], "band": [[0.0, 0.0], [0.3, 0.25], [0.8, 0.85], [1.2, 1.31], [1.6, 1.74], [1.9, 2.0], [2.4, 1.52], [2.5, 1.2]], "other_bands'_tops_eV": ["2.82 (unfinished)", "2.98 (unfinished)", "3.74 (unfinished)"], "moved_with_spin": false, "rise_in_the_cell's_pressure_from_start_to_top_GPa": 1.13}}, {"cell": 3, "solution_energy_eV": {"r²SCAN": 0.91, "PBEsol": 0.68, "RPBE": 1.07}, "barrier_eV": {"r²SCAN": 2.01, "PBEsol": 1.75, "RPBE": 1.81}, "top_over_the_element_eV": {"r²SCAN": 2.92, "PBEsol": 2.43, "RPBE": 2.88}, "end_over_start_eV": {"r²SCAN": 1.9, "PBEsol": 1.6, "RPBE": 1.64}, "log10_of_the_hop's_rate_per_s": {"100 °C": {"r²SCAN": -14.3, "PBEsol": -10.8, "RPBE": -11.5, "spread": 3.5}, "400 °C": {"r²SCAN": -1.9, "PBEsol": 0.0, "RPBE": -0.4, "spread": 1.9}}, "in_r²SCAN": {"start's_distance_from_the_void_Å": 2.2, "at_the_start": {"neighbours": {"N": {"count": 2, "shortest_Å": 2.02, "mean_Å": 2.06}, "Si": {"count": 1, "shortest_Å": 2.37, "mean_Å": 2.37}, "W": {"count": 3, "shortest_Å": 2.76, "mean_Å": 2.87}}, "charge_e": -0.27, "volume_Å³": 20.4, "moment_μB": 0.0}, "host_atoms_displaced_over_1_Å_at_the_start": {"W": 1}, "rise_in_the_cell's_pressure_on_insertion_GPa": 1.2, "estimated_change_at_a_relaxed_volume_eV": {"solution_energy": -0.03, "barrier": 0.0}, "at_the_top": {"neighbours": {"N": {"count": 2, "shortest_Å": 2.15, "mean_Å": 2.16}, "Si": {"count": 2, "shortest_Å": 2.49, "mean_Å": 2.68}, "W": {"count": 4, "shortest_Å": 2.5, "mean_Å": 2.93}}, "charge_e": -0.3, "volume_Å³": 21.5, "moment_μB": 0.0}, "moving_most_across_the_top": "the guest", "at_the_end": {"neighbours": {"N": {"count": 2, "shortest_Å": 2.14, "mean_Å": 2.18}, "Si": {"count": 1, "shortest_Å": 2.4, "mean_Å": 2.4}, "W": {"count": 4, "shortest_Å": 2.45, "mean_Å": 2.69}}, "charge_e": -0.51, "volume_Å³": 20.8, "moment_μB": 0.0}, "jump_Å": 2.14, "neighbours_left_behind": 4, "other_atoms_that_moved_over_1_Å": [], "band": [[0.0, 0.0], [0.2, 0.15], [0.3, 0.17], [0.5, 0.35], [1.1, 1.29], [1.7, 1.91], [2.1, 1.75]], "other_bands'_tops_eV": ["2.02", "2.89", "4.01 (unfinished)"], "moved_with_spin": false, "rise_in_the_cell's_pressure_from_start_to_top_GPa": 0.04}}, {"cell": 3, "doubts": ["Some of these results are doubtful; see the notes after them."], "solution_energy_eV": {"PBEsol": -0.2, "RPBE": 0.13}, "barrier_eV": {"r²SCAN": 1.17, "PBEsol": 1.16, "RPBE": 0.96}, "top_over_the_element_eV": {"r²SCAN": 1.22, "PBEsol": 0.96, "RPBE": 1.09}, "end_over_start_eV": {"r²SCAN": 0.86, "PBEsol": 0.85, "RPBE": 0.59}, "log10_of_the_hop's_rate_per_s": {"100 °C": {"r²SCAN": -2.9, "PBEsol": -2.8, "RPBE": -0.1, "spread": 2.8}, "400 °C": {"r²SCAN": 4.4, "PBEsol": 4.5, "RPBE": 6.0, "spread": 1.6}}, "host_settled_by_eV": {"r²SCAN": 1.79}, "in_r²SCAN": {"start's_distance_from_the_void_Å": 0.7, "at_the_start": {"neighbours": {"N": {"count": 2, "shortest_Å": 2.14, "mean_Å": 2.16}, "Si": {"count": 4, "shortest_Å": 2.3, "mean_Å": 2.59}, "W": {"count": 4, "shortest_Å": 2.7, "mean_Å": 2.77}}, "charge_e": -1.1, "volume_Å³": 18.3, "moment_μB": 0.0, "atoms_near": "N 0.75 -0.18 2.00; N -0.85 1.85 0.79; Si 0.14 1.16 -1.98; Si -0.31 -2.03 -1.13; W -2.53 0.94 -0.10; W 1.96 -0.98 -1.61; Si 0.55 2.72 0.39; W 2.21 -1.32 1.14; W -1.07 0.76 2.54; N -1.50 -2.47 0.11; Si -2.32 -1.24 1.21; N 0.80 2.63 -1.32; N 1.97 2.09 1.20; Si 3.01 0.86 0.17; N -1.53 1.48 -2.32; N 0.69 -2.71 1.82; N -3.04 -0.52 -1.56; Si 0.23 -1.64 3.09; Si -2.00 -0.11 -2.94"}, "host_atoms_displaced_over_1_Å_at_the_start": {"N": 4, "Si": 2, "W": 3}, "rise_in_the_cell's_pressure_on_insertion_GPa": 1.55, "estimated_change_at_a_relaxed_volume_eV": {"solution_energy": 0.01, "barrier": -0.02}, "at_the_top": {"neighbours": {"N": {"count": 1, "shortest_Å": 2.47, "mean_Å": 2.47}, "Si": {"count": 3, "shortest_Å": 2.31, "mean_Å": 2.41}, "W": {"count": 3, "shortest_Å": 2.56, "mean_Å": 2.8}}, "charge_e": -1.04, "volume_Å³": 19.2, "moment_μB": 0.0, "atoms_near": "Si -0.14 -2.31 0.15; Si 0.11 1.73 -1.62; N -0.68 1.56 1.79; Si -1.90 -0.14 -1.67; N -1.68 1.53 -1.14; W 2.21 -1.23 -0.39; N 0.91 2.51 -0.30; W -2.39 0.80 1.07; Si 0.66 2.52 1.41; N -2.99 -0.65 -0.40; N 0.79 -0.31 2.97; W -0.19 -2.11 -2.26; N -1.33 -2.54 1.36; Si 1.55 -0.20 -2.78; Si 3.13 0.72 1.24; W 2.24 -1.44 2.23; W 2.77 1.80 -1.17; Si -2.19 -1.35 2.42"}, "moving_most_across_the_top": "the guest", "at_the_end": {"neighbours": {"Si": {"count": 4, "shortest_Å": 2.3, "mean_Å": 2.47}, "W": {"count": 6, "shortest_Å": 2.65, "mean_Å": 2.89}}, "charge_e": -1.48, "volume_Å³": 20.1, "moment_μB": 0.0, "cell's_moment_μB": 0.5}, "jump_Å": 3.32, "neighbours_left_behind": 7, "other_atoms_that_moved_over_1_Å": ["Si 1.7"], "band": [[0.0, 0.0], [0.3, 0.33], [0.6, 0.88], [1.2, 1.23], [1.5, 1.06], [1.7, 0.89], [1.8, 0.82], [2.0, 0.97], [2.4, 1.06], [3.0, 1.03], [3.3, 0.9]], "band's_warnings": ["neb_end_point"], "other_bands'_tops_eV": ["1.23", "1.23", "1.23", "2.25 (unfinished)", "2.55 (unfinished)"], "moved_with_spin": false, "rise_in_the_cell's_pressure_from_start_to_top_GPa": 0.57}, "notes_on_the_results": {"doubts": ["The host settled by 1.8 eV around this guest, so its cell is no longer quite the one that other guests met."]}}], "run_times": ["a search for paths on the learned potential PET-MAD-S 1.6 (113 atoms): 3,502 s on 16 vCPUs (AMD EPYC).", "r²SCAN relaxations and elastic bands in our DFT code, for a guest in a void, 23 runs (113 atoms): 22 to 119 s each on one H100.", "searches for saddles and their ends with a learned potential, and not DFT, 10 runs (113 atoms): 43 to 203 s each on one shared H100.", "searches for lower electronic states, and single points in r²SCAN, PBEsol and RPBE, in our DFT code, 8 runs (112 to 113 atoms): 35 to 116 s each on one H100.", "a search for paths on the learned potential PET-MAD-S 1.6, 4 runs (113 atoms): 1,574 to 2,915 s each on 4 vCPUs (AMD EPYC, AMD EPYC 9755, Intel Xeon).", "r²SCAN relaxation of an element's crystal in our DFT code (1 atoms): 10 s on 8 vCPUs (AMD EPYC).", "PBEsol relaxation of an element's crystal in our DFT code (1 atoms): 7 s on 8 vCPUs (AMD EPYC).", "RPBE relaxation of an element's crystal in our DFT code (1 atoms): 7 s on 8 vCPUs (AMD EPYC).", "searches for lower electronic states, and single points in r²SCAN, PBEsol and RPBE, in our DFT code, 3 runs (112 atoms): 599 to 905 s each on 16 vCPUs (AMD EPYC)."]}